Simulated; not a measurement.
{"formula": "EuHCl", "space_group": "P4/nmm", "property": "Mössbauer parameters", "of": {"nucleus": "151Eu"}, "method": {"name": "r²SCAN", "program": "dft", "known_error": "In our tests its isomer shifts missed 26 measured ones by 1.3 mm/s on average, of a range of 14."}, "notes": ["The parameters are for atoms at rest. Velocities are for the γ ray of 21.54 keV. The coupling is eQVzz, for the ground level's tabulated quadrupole moment Q of +903 mb (Stone, IAEA, INDC(NDS)-0833, 2021).", "The isomer shift is against EuF₃, from the density at the nucleus by a straight line that is fitted to the measured shifts of 26 sites. It spreads the shifts of Eu(II) about half as widely again as they are measured. For Eu(III) it has held only in oxides and a fluoride. Beside Cl and Br, r²SCAN left that ion partly divalent, and its shift 4 mm/s too low. We haven't compared this nucleus's calculated couplings with measured ones.", "Spin–orbit coupling is left out, which can move the gradients at and beside Eu. In our tests it moved some heavy elements' by next to nothing, and Bi's in Bi₂Se₃ by over half.", "The gradients are those of the magnetic state, whose order, uneven filling of the orbitals or slight distortion can give a site a gradient or an asymmetry that the structure's symmetry forbids.", "The remaining notes are on the crystal's structure and ground state.", "r²SCAN can make the volume of a compound of divalent Eu 5% too small.", "r²SCAN puts europium's filled 4f states too high, so the real gap may be much wider than r²SCAN's.", "r²SCAN can choose the wrong magnetic order, or give one to a crystal that really has none."], "values": {"sites": {"Eu": {"isomer_shift_mm_per_s": -12.8, "quadrupole_coupling_mm_per_s": 2.12, "Vzz_1e21_V_per_m2": 1.69, "asymmetry": 0, "Vzz_axis": "along c (towards a neighbouring Cl)"}}}, "structure": {"origin_choice": 2, "cell": {"a": 4.013, "c": 6.926}, "sites": [["Eu", "2c", 0.25, 0.25, 0.201], ["H", "2a", 0.75, 0.25, 0], ["Cl", "2c", 0.25, 0.25, 0.6491]], "relaxed_in": "r²SCAN", "starting_structure": "a calculated one from the Materials Project"}, "ground_state": {"method": "r²SCAN", "program": "dft", "energy_above_hull_meV_per_atom": 0, "magnetic_order": "ferromagnetic"}, "notes_on_the_results": {"notes": ["No hyperfine field is given, since in our tests at Eu and Gd its contact part was 3 to 8 times the whole measured field."]}, "run_times": {"this_property": ["r²SCAN single point with electric field gradients (6 atoms, 864 k-points, spin-polarised): 40 s on 4 vCPUs (AMD EPYC)."]}}